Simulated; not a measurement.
{"formula": "YFe4Si", "space_group": "Cmmm", "property": "orbital make-up of the electronic states", "method": {"name": "r²SCAN, with Löwdin's projections of the states", "program": "our DFT code", "known_error": "In our tests on 61 crystals, our DFT code and VASP agreed within 0.05 eV on a centre and 1 point on a share nine times in ten, but another choice of orbitals often changes a share by 10 to 60% of itself, and typically moves a centre by 0.1 eV, or by 0.3 for an early metal's d and 0.7 for a metal's p."}, "notes": ["Our DFT code projects the states on free atoms' orbitals, made orthogonal by Löwdin's method, and our own script averages over energy, so counts and shares are approximate.", "A shell's centre is the mean energy of the middle 80% of its filled states, over all its element's atoms, and its marks are the means around their 10% and 90% points. Its count includes its share of the bonds, so a formally empty shell has one too.", "Energies are from the Fermi level, and states are counted down to −12 eV, or −17 for Y 4d and Si 3p. A shell may have gaps between its marks, so its centre is a mean and needn't be a level. Weight in a distant band can pull a mark far out, and the centre too.", "Densities of states are of both spins, and are converged to about 5%, except beside narrow peaks and in dips. Those at the Fermi level are averaged over about 0.1 eV, so beside a steep edge they take in its tail.", "The rest of the states lies in shells that aren't named, such as most elements' outer s, or in no orbital, as between the atoms. Most metals' empty p shells aren't projected on, so their neighbours' counts and shares take in part of that weight.", "The d shell of Y is wide enough to take in part of the neighbours' states, so its weight in the filled states and at the Fermi level can be too high.", "The remaining notes are on the crystal's structure and ground state.", "r²SCAN puts the magnetic metals Cr, Fe and Co too low in energy beside many of their compounds, so one that has been made can seem unstable, most of all where that element is among its competing phases.", "r²SCAN can give a metal moments that are too large, or that the real one lacks, and can choose the wrong order."], "structure": {"cell": {"a": 5.047, "b": 8.717, "c": 3.978}, "sites": [["Y", "2a", 0, 0, 0], ["Fe", "4f", 0.25, 0.25, 0.5], ["Fe", "4i", 0, 0.3308, 0], ["Si", "2c", 0.5, 0, 0.5]], "relaxed_in": "r²SCAN", "starting_structure": "a guess, made by putting other elements into another crystal's structure, and relaxing or resizing it with learned potentials"}, "values": {"filled_shells": {"Y 4d": {"electrons_per_atom": 2.3, "centre_eV": -2.55, "lower_mark_eV": -6.0, "upper_mark_eV": -0.5}, "Fe 3d": {"electrons_per_atom": 6.8, "centre_eV": -2.52, "lower_mark_eV": -4.3, "upper_mark_eV": -0.8}, "Si 3p": {"electrons_per_atom": 3.3, "centre_eV": -3.8, "lower_mark_eV": -5.9, "upper_mark_eV": -1.1}}, "states_at_the_fermi_level_per_eV_per_atom": 0.5, "mean_states_per_eV_per_atom_in_ranges_from_the_fermi_level": {"−1.5 to 0 eV": 1.02, "−0.3 to 0 eV": 0.54, "0 to 0.3 eV": 0.43, "0 to 1.5 eV": 0.74}, "shares_at_the_fermi_level_percent": {"Fe 3d": 58, "Y 4d": 15, "Si 3p": 6, "the rest": 20}, "states_at_the_fermi_level_per_eV_per_atom_of_its_element": {"Y 4d": 0.46, "Fe 3d": 0.43, "Si 3p": 0.19}}, "ground_state": {"method": "r²SCAN", "program": "our DFT code", "energy_above_hull_meV_per_atom": 57, "magnetic_order": "antiferromagnetic"}, "notes_on_the_results": {"notes": ["Within 1.5 eV of the Fermi level the density of states, per eV and atom and averaged over about 0.1 eV, is highest (1.56) at −1.35 eV. Within 1.5 eV of the Fermi level it is lowest (0.41) at +0.10 eV."]}, "run_times": {"this_property": ["Our DFT code, r²SCAN single point with density of states (12 atoms, 252 k-points, 1,768-point k-mesh for the density of states, spin-polarised): 42 s on 16 vCPUs (AMD EPYC)."]}}